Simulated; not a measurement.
{"formula": "Ca2MgPd3", "space_group": "R-3m", "property": "plasma frequency and Fermi velocity", "method": {"name": "r²SCAN", "program": "The DFT code and BoltzTraP2 26.3.1", "known_error": "In our tests on 28 metals, its plasma frequencies missed the measured ones by 13% in the median and were mostly too high, most of all in the magnets Fe and FeSn, at 1.7 and 2.6 times the measured."}, "notes": ["BoltzTraP2 interpolated the bands from 231 irreducible k-points. The sums over the Fermi surface are at 300 K, without spin–orbit coupling. The plasma frequency is Drude's, unscreened. All electrons are taken to have one mean free path λ, which isn't calculated. Correlations that make electrons heavier are left out."], "structure": {"cell": {"a": 5.721, "c": 12.486}, "sites": [["Ca", "6c", 0, 0, 0.3728], ["Mg", "3a", 0, 0, 0], ["Pd", "9d", 0.5, 0, 0.5]], "relaxed_in": "r²SCAN", "starting_structure": "a calculated one from the Alexandria database"}, "values": {"plasma_frequency_eV": 4.71, "rms_fermi_velocity_1e5_m_per_s": 7.35, "resistivity_times_mean_free_path_1e-16_ohm_m2": 17.0, "lowest_plasma_frequency_eV": 4.35, "highest_plasma_frequency_eV": 5.36, "resistivity_times_mean_free_path_along_best_axis_1e-16_ohm_m2": 13.8, "resistivity_times_mean_free_path_along_worst_axis_1e-16_ohm_m2": 19.2}, "ground_state": {"method": "r²SCAN", "program": "dft", "energy_above_hull_meV_per_atom": 0, "magnetic_order": "none"}, "notes_on_the_results": {"notes": ["The plasma frequency is 4.35 eV in the ab plane and 5.36 along c, with a root mean square of 4.71. On their own k-mesh, these sums have 0.31 states per eV and atom at the Fermi level.", "The resistivity times λ is 19.2 × 10⁻¹⁶ Ω m² in the ab plane and 13.8 along c, with a harmonic mean of 17.0."]}, "run_times": {"this_property": ["r²SCAN single point with band energies, 2 runs (6 atoms, 500 k-points): 13 s (bands at 77 k-points) and 20 s (bands at 231 k-points) on 4 vCPUs (AMD EPYC).", "r²SCAN single point with band energies (6 atoms, 500 k-points, bands at 320 k-points): 10 s on 16 vCPUs (AMD EPYC).", "BoltzTraP2, band interpolation and Boltzmann transport, 2 runs (6 atoms, 3 bands): 8 s (77 irreducible k-points) and 8 s (231 irreducible k-points) on 4 vCPUs (AMD EPYC).", "Together these used 5.9 vCPU-minutes."]}}